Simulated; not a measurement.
{"formula": "Mg2Ag3Ga2", "space_group": "Immm", "property": "orbital make-up of the electronic states", "method": {"name": "r²SCAN, with Löwdin's projections of the states", "program": "our DFT code", "known_error": "In our tests on 61 crystals, our DFT code and VASP agreed within 0.05 eV on a centre and 1 point on a share nine times in ten, but another choice of orbitals often changes a share by 10 to 60% of itself, and typically moves a centre by 0.1 eV, or by 0.3 for an early metal's d and 0.7 for a metal's p."}, "notes": ["Our DFT code projects the states on free atoms' orbitals, made orthogonal by Löwdin's method, and our own script averages over energy, so counts and shares are approximate.", "A shell's centre is the mean energy of the middle 80% of its filled states, over all its element's atoms, and its marks are the means around their 10% and 90% points. Its count includes its share of the bonds, so a formally empty shell has one too.", "Energies are from the Fermi level, and states are counted down to −12 eV, or −17 for Ga 4s and Ga 4p. A shell may have gaps between its marks, so its centre is a mean and needn't be a level. Weight in a distant band can pull a mark far out, and the centre too.", "Densities of states are of both spins, and are converged to about 5%, except beside narrow peaks and in dips. Those at the Fermi level are averaged over about 0.1 eV, so beside a steep edge they take in its tail."], "caution": "Some of these results are doubtful; see the notes after them.", "structure": {"cell": {"a": 3.024, "b": 4.382, "c": 18.998}, "sites": [["Mg", "4i", 0, 0, 0.1375], ["Ag", "2b", 0, 0.5, 0.5], ["Ag", "4i", 0, 0, 0.2845], ["Ga", "4i", 0, 0, 0.426]], "relaxed_in": "r²SCAN", "starting_structure": "a calculated one from the Alexandria database"}, "values": {"filled_shells": {"Ag 4d": {"electrons_per_atom": 9.8, "centre_eV": -5.34, "lower_mark_eV": -6.2, "upper_mark_eV": -4.2}, "Ga 4s": {"electrons_per_atom": 1.4, "centre_eV": -6.4, "lower_mark_eV": -9.3, "upper_mark_eV": -1.9}, "Ga 4p": {"electrons_per_atom": 2.7, "centre_eV": -3.22, "lower_mark_eV": -7.2, "upper_mark_eV": -0.6}}, "states_at_the_fermi_level_per_eV_per_atom": 0.29, "mean_states_per_eV_per_atom_in_ranges_from_the_fermi_level": {"−1.5 to 0 eV": 0.3, "−0.3 to 0 eV": 0.26, "0 to 0.3 eV": 0.29, "0 to 1.5 eV": 0.3}, "shares_at_the_fermi_level_percent": {"Ga 4p": 45, "Ga 4s": 7, "Ag 4d": 6, "the rest": 42}, "states_at_the_fermi_level_per_eV_per_atom_of_its_element": {"Ag 4d": 0.042, "Ga 4s": 0.067, "Ga 4p": 0.45}}, "ground_state": {"method": "r²SCAN", "program": "our DFT code", "energy_above_hull_meV_per_atom": 54, "magnetic_order": "none"}, "notes_on_the_results": {"notes": ["Within 1.5 eV of the Fermi level the density of states, per eV and atom and averaged over about 0.1 eV, is highest (0.36) at +0.45 eV. Within 1.5 eV of the Fermi level it is lowest (0.26) at −0.75 eV.", "The rest of the states lies in shells that aren't named, such as most elements' outer s, or in no orbital, as between the atoms. At the Fermi level it is so large that the named shells are a poor description. Most metals' empty p shells aren't projected on, so their neighbours' counts and shares take in part of that weight."]}, "run_times": {"this_property": ["Our DFT code, r²SCAN single point with density of states (7 atoms, 12×12×12 k-mesh, 22×22×22 k-mesh for the density of states): 46 s on 16 vCPUs (AMD EPYC)."]}}